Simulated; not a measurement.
{"formula": "CuGaSeS", "space_group": "Cc", "property": "Pockels effect", "method": {"name": "r²SCAN perturbation theory for χ⁽²⁾, the Raman tensors, the Born charges and the vibrations at Γ, in a clamped cell at 0 K and at low optical frequency", "program": "The DFT code, with our own scripts for combining those by Veithen, Gonze and Ghosez's formula", "known_error": "In our tests on three crystals whose gaps in r²SCAN are under 1.5 eV, CdSe's r was 0.9 times the measured one, GaAs's 1.4 times, and CuCl's had the wrong sign."}, "notes": ["r is in Voigt's notation, with x along a, y along b and z normal to both. Symmetry gives the entries that aren't listed, and all change sign in the inverted crystal.", "Each largest value is over all polarisations of the light and directions of the field. The field's sense, which isn't given, is the one that makes r positive, and its parts' signs follow that.", "A field E changes the refractive index n by −n³rE/2.", "Copper's filled 3d levels lie too high in r²SCAN, which often makes the gap far too narrow, so the electrons' response may be several times too large.", "The electrons' and the ions' parts are given for the six largest entries only.", "The remaining notes are on the crystal's structure and ground state.", "r²SCAN puts Cu's and Ag's filled d levels too high, so such a compound's gap is typically 0.6 to 1.1 eV too narrow, and can close."], "structure": {"cell": {"a": 7.725, "b": 7.727, "c": 6.614, "beta": 125.33}, "sites": [["Cu", "4a", 0, 0.1403, 0], ["Ga", "4a", 0.0201, 0.3806, 0.5007], ["Se", "4a", 0.1366, 0.1216, 0.7502], ["S", "4a", 0.139, 0.3764, 0.2509]], "relaxed_in": "r²SCAN", "starting_structure": "a calculated one from the Open Quantum Materials Database"}, "values": {"largest_r_pm_per_V": 4.1, "largest_n3r_pm_per_V": 101, "largest_n3r_over_the_permittivity_along_the_field_pm_per_V": 9.28, "of_the_largest_r": {"light_polarised": "at θ = 53° from z and φ = 0° from x", "field": "at θ = 51° from z and φ = 0° from x", "electrons_part_pm_per_V": 3.41, "ions_part_pm_per_V": 0.69, "clamped_permittivity_along_the_field": 10.9, "vibrations_that_give_most": [{"frequency_cm-1": 220, "part_pm_per_V": -0.63, "kinetic_energy": "53% on Se, 34% on Ga and 13% on S"}, {"frequency_cm-1": 312, "part_pm_per_V": 0.61, "kinetic_energy": "76% on S and 22% on Ga"}, {"frequency_cm-1": 279, "part_pm_per_V": 0.39, "kinetic_energy": "74% on S and 16% on Cu"}]}, "r_pm_per_V": {"r51": 2.72, "r13": 2.57, "r42": -2.54, "r23": -2.44, "r53": 0.95, "r31": 0.62, "r11": 0.52, "r62": 0.41, "r21": 0.31, "r33": 0.11}, "electrons_parts_pm_per_V": {"r51": 1.98, "r13": 1.97, "r42": -1.81, "r23": -1.8, "r53": 0.87, "r31": 0.84}, "ions_parts_pm_per_V": {"r51": 0.74, "r13": 0.59, "r42": -0.73, "r23": -0.64, "r53": 0.09, "r31": -0.22}, "refractive_indices_for_light_polarised": {"at θ = 45° from z and φ = 180° from x": 2.867, "along b": 2.887, "at θ = 45° from z and φ = 0° from x": 2.911}}, "ground_state": {"method": "r²SCAN", "program": "dft", "energy_above_hull_meV_per_atom": 5, "magnetic_order": "none"}, "notes_on_the_results": {"notes": ["The electrons' response keeps r²SCAN's own gap, which is about 0.9 eV on its k-mesh, though a mesh can miss the band edges. The cell is clamped, as above its acoustic resonances, so the part that a piezoelectric strain adds is left out.", "The product n³r is largest for about the same light and field as r.", "The ratio of n³r to the clamped permittivity along the field is largest for about the same light and field as r."]}, "run_times": {"this_property": ["r²SCAN DFPT Raman tensors and χ⁽²⁾ with their ground state (8 atoms, 100 k-points, 1,210-point k-mesh for the density and further k-points of its own for the field's response): 21 min on 16 vCPUs (Intel Xeon).", "r²SCAN DFPT Γ-point phonons, permittivity and Born charges with their ground state (8 atoms, 128 k-points, further k-points of its own for the field's response): 87 s on 16 vCPUs (AMD EPYC).", "Together these used 6.1 vCPU-hours."]}}